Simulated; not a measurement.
{"formula": "BaAuGe3", "space_group": "I4mm", "property": "relaxed structure and formation energy", "method": {"name": "r²SCAN", "program": "our DFT code", "known_error": "On alloys and other crystals with few anions or none in our tests, it missed measured formation enthalpies by 0.05 eV per atom and volumes by 1.5% on average. Its competing phases and elements may have used one too. Put on one zero, their energies agreed within 0.13 meV per atom in nine of ten, but about one magnetic run in fifty ended in another state."}, "notes": ["A learned potential took the relaxation's first steps, and DFT finished it. No distortion of lower symmetry was looked for, except any that an order of spins or orbitals brings, so the crystal may be unstable against one.", "The values with spin–orbit coupling rest on a further run, with no atom moved. All the others leave it out. In our tests on six compounds, our DFT code and VASP differed by 0.01 eV per atom on average in the coupling's effect on the formation energy.", "The hull is built from a list of measured and predicted phases of these elements, in the same method. Most of those were relaxed by a learned potential and then loosely by DFT, which in a few left the potential's cell as it was.", "In our tests the cohesive energies of 22 transition metals missed by 0.4 eV per atom on average, and a compound carries its elements' errors in proportion.", "The states at the Fermi level are averaged over about 0.1 eV.", "A label such as Ge1 counts that element's sites, in the structure's order.", "The formation energy is relative to bcc Ba, fcc Au and diamond Ge.", "Our list of phases has no other structure of this formula, so none was compared."], "values": {"formation_energy_eV_per_atom": -0.475, "energy_above_hull_meV_per_atom": 11, "cohesive_energy_eV_per_atom": 3.89, "band_gap_eV": 0.0, "states_at_fermi_level_per_eV_per_atom": 0.23, "unenhanced_sommerfeld_coefficient_mJ_per_K2_per_mol_of_atoms": 0.54, "density_g_per_cm3": 8.06, "volume_Å3_per_atom": 22.74, "magnetic_order": "none", "formation_energy_with_spin_orbit_eV_per_atom": -0.488, "band_gap_with_spin_orbit_eV": 0.0, "states_at_fermi_level_with_spin_orbit_per_eV_per_atom": 0.24, "dimensions_of_bonding": 3, "is_polar": true, "nearest_neighbours_Å": {"Au–Ge": 2.63, "Ba–Ge": 3.45}, "neighbours": {"Ba": "12 Ge (4 at 3.45, 4 at 3.52 and 4 at 3.53 Å) and 5 Au (4 at 3.62 and 1 at 3.71 Å) [1 more Ge at 3.97 Å]", "Au": "5 Ge (4 at 2.63 and 1 at 2.64 Å) and 5 Ba (4 at 3.62 and 1 at 3.71 Å)", "Ge1": "1 Au at 2.64 Å, 4 Ge at 2.70 Å and 4 Ba at 3.53 Å [1 more Ba at 3.97 Å]", "Ge2": "2 Au at 2.63 Å, 2 Ge at 2.70 Å and 4 Ba (2 at 3.45 and 2 at 3.52 Å) [4 more Ge at 3.32 Å]"}, "lowest_mixture_of_other_formulas": [{"formula": "Ba4Au3Ge20", "space_group": "Pm-3n", "share_of_atoms": 0.609, "formation_energy_eV_per_atom": -0.365, "structure_is_from": "the Materials Project"}, {"formula": "Ba2AuGe3", "space_group": "Fmmm", "share_of_atoms": 0.237, "formation_energy_eV_per_atom": -0.731, "structure_is_from": "OQMD"}, {"formula": "BaAu3Ge", "space_group": "P4/nmm", "share_of_atoms": 0.155, "formation_energy_eV_per_atom": -0.582, "structure_is_by_analogy": true}], "energy_above_that_mixture_meV_per_atom": 11}, "structure": {"cell": {"a": 4.694, "c": 10.323}, "sites": [["Ba", "2a", 0, 0, 0], ["Au", "2a", 0, 0, 0.3597], ["Ge", "2a", 0, 0, 0.6153], ["Ge", "4b", 0, 0.5, 0.2454]], "relaxed_in": "r²SCAN", "before_relaxation": {"source": "a calculated one from the Open Quantum Materials Database", "space_group": "I4mm", "cell": {"a": 4.737, "c": 10.401}, "sites": [["Ba", "2a", 0, 0, 0], ["Au", "2a", 0, 0, 0.3619], ["Ge", "2a", 0, 0, 0.6172], ["Ge", "4b", 0, 0.5, 0.2454]]}}, "notes_on_the_results": {"notes": ["The relaxed crystal is itself among the listed phases, one built by analogy with a form of BaAuSn₃.", "No moments survive from a start with parallel spins."]}, "run_times": {"relaxation_and_ground_state": ["The learned potential PET-MAD, first guess at the structure, which DFT may not use (5 atoms): 17 s on 4 vCPUs (AMD EPYC).", "Our DFT code, r²SCAN single point, 4 runs (5 atoms): from 9 s (75 k-points, spin-polarised) to 18 s (864 k-points) on 4 vCPUs (AMD EPYC), summing to 52 s.", "Our DFT code, r²SCAN relaxation (5 atoms, 400 k-points, 4 steps): 21 s on 4 vCPUs (AMD EPYC).", "Our DFT code, r²SCAN single point with band energies (5 atoms, 400 k-points, bands at 199 k-points): 34 s on 4 vCPUs (AMD EPYC).", "Our DFT code, r²SCAN single point with density of states (5 atoms, 6×6×6 k-mesh, 12×12×12 k-mesh for the density of states): 21 s on 4 vCPUs (AMD EPYC).", "Our DFT code, r²SCAN+SOC single point with density of states (5 atoms, 6×6×6 k-mesh, 12×12×12 k-mesh for the density of states): 37 s on 16 vCPUs (AMD EPYC).", "Together these used 20 vCPU-minutes."]}}